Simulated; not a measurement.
{"formula": "K3Ce3PaS8", "space_group": "R-3m", "property": "Bader charges", "method": {"name": "r²SCAN+rVV10, with Bader's analysis of the density", "program": "our DFT code", "known_error": "In our tests on over 100 crystals, our DFT code's and VASP's mean charges of an element differed by 0.01 e in the median, and by about 0.3 e at most, in perchlorates, where our DFT code's match a calculation with all the electrons."}, "notes": ["Sites are numbered by element in the order of the structure's list, and are given only where an element's atoms differ by 0.05 e or more.", "A Bader charge is not an oxidation state: in a salt it's usually smaller, and in an alloy it also counts how the atoms share the space.", "Our own script averages the atoms' charges, and gives any maximum of the density on a bond between two like atoms of a non-metal or metalloid to those atoms.", "The values leave out spin–orbit coupling.", "The remaining notes are on the crystal's structure and ground state.", "Few compounds of Pa have been made, so a missing competing phase is likelier than usual.", "r²SCAN leaves the 4f electron of trivalent Ce at the Fermi level, which can make an insulator a metal. A partly filled 4f shell has several states in r²SCAN, and a calculation can end in one that is up to 0.1 eV per atom above the lowest.", "A partly filled 5f shell has several states in r²SCAN, and a calculation can end in one that is up to 0.1 eV per atom above the lowest, with another gap and another ranking of the magnetic orders.", "r²SCAN puts the filled 5f levels of protactinium too high and the empty ones too low, so the real gap may be much wider than r²SCAN's.", "With spin–orbit coupling a gap in r²SCAN+rVV10 is usually too narrow, so it needn't be nearer the real one than the gap without.", "r²SCAN+rVV10 can choose the wrong magnetic order, or give one to a crystal that really has none."], "caution": "The crystal's structure or ground state is in some doubt; see the notes after the results.", "structure": {"cell": {"a": 8.374, "c": 21.923}, "sites": [["K", "9d", 0.5, 0, 0.5], ["Ce", "9e", 0.5, 0, 0], ["Pa", "3a", 0, 0, 0], ["S", "6c", 0, 0, 0.2637], ["S", "18h", 0.1598, 0.8402, 0.0672]], "relaxed_in": "r²SCAN+rVV10", "starting_structure": "a calculated one from the Alexandria database"}, "values": {"mean_charges_e": {"K": 0.82, "Ce": 1.89, "Pa": 2.23, "S": -1.29}, "charges_of_unlike_sites_e": {"S1": -1.34, "S2": -1.28}, "mean_basin_volumes_Å3": {"K": 21.8, "Ce": 20.8, "Pa": 20.3, "S": 35.4}}, "ground_state": {"method": "r²SCAN+rVV10", "program": "our DFT code", "energy_above_hull_meV_per_atom": 30, "magnetic_order": "ferromagnetic", "kind_of_order_is_decided_in_this_method": false}, "notes_on_the_results": {"notes": ["The basins leave out 3% of the cell, where the density is under 0.001 electrons per bohr³.", "The remaining notes are on the crystal's structure and ground state.", "The ground state's moments on protactinium are the spins alone, without the orbital moments that spin–orbit coupling brings. The real moments on protactinium, and their order, may be quite different, or they may vanish.", "The magnetic order is undecided, since the lowest states are too close to rank with confidence.", "The magnetic order is in doubt, since the runs that ranked the orders may have filled the orbitals differently."]}, "run_times": {"this_property": ["Our DFT code, r²SCAN+rVV10 single point with Bader charges (15 atoms, 108 k-points, spin-polarised): 2.6 min on 16 vCPUs (AMD EPYC)."]}}